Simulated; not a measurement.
{"formula": "Zr2Ni2InSb", "space_group": "I-42d", "property": "surface energy and band edges", "of": {"face": "(0 0 1)", "terminations": ["2 Ni, with Zr2InSb at 1.53 Å beneath it as cut", "Zr2InSb, with 2 Ni at 1.53 Å beneath it as cut"]}, "method": {"name": "r²SCAN on a slab, with HSE06 for the band edges that are marked so", "program": "dft", "known_error": "In our tests on ten faces, ionisation energies were on average 0.4 eV off in HSE06 and 0.8 in r²SCAN, and up to 1.1 and 1.7 too low (MgO), and seven faces' affinities 0.3 and 0.4 eV off on average, and up to 0.9 and 1.2; the surface energy is untested."}, "notes": ["The slab has no spin, so any moment that Ni would take up at the face is left out.", "The band edges given are the crystal's own.", "The surface stress is rough: in our test on one face of a metal, it went from 0.8 to 1.9 N/m with the mesh and the thickness.", "The slab's two sides differ, so its energy and stress are their means, and any pair of numbers is in the order of the terminations.", "The slab is bare and stoichiometric. A learned potential (PET-OMat) chose its cut and starting positions, from which r²SCAN relaxed it, with its middle held. A reconstruction may have been missed.", "The values leave out spin–orbit coupling.", "The remaining notes are on the crystal's structure and ground state.", "In an intermetallic compound, boride, carbide or silicide of a transition metal, the gap in r²SCAN can be too wide as well as too narrow."], "caution": "Some of these results are doubtful; see the notes after them.", "structure": {"cell": {"a": 6.107, "c": 12.239}, "sites": [["Zr", "8c", 0, 0, 0.2459], ["Ni", "8d", 0.2598, 0.25, 0.125], ["In", "4a", 0, 0, 0], ["Sb", "4b", 0, 0, 0.5]], "relaxed_in": "r²SCAN", "starting_structure": "a calculated one from the Open Quantum Materials Database", "slab": {"atoms": 36, "thickness_A": 18.4, "surface_cell": {"a": 6.11, "b": 6.11, "gamma": 90.0}}}, "values": {"mean_surface_energy_J_per_m2": 1.94, "ionisation_energy_eV": [4.48, 4.41], "electron_affinity_eV": [3.88, 3.81], "ionisation_energy_hse06_eV": [4.36, 4.48], "electron_affinity_hse06_eV": [3.79, 3.9], "work_function_eV": [3.88, 3.81], "mean_tensile_surface_stress_averaged_over_directions_N_per_m": 1.3, "outer_atoms_move_out_from_slab_middle_A": [{"Ni": -0.2}, {"Zr": -0.08, "Sb": 0.03, "In": 0.12}]}, "ground_state": {"method": "r²SCAN", "program": "dft", "energy_above_hull_meV_per_atom": 0, "magnetic_order": "none"}, "notes_on_the_results": {"notes": ["The slab has no gap, because its faces have states of their own or charge passes between them. Moments or a larger reconstruction could open a gap and lower the energy.", "HSE06 was run on a mesh that is coarse for a slab with no gap, so its band edges are less sure.", "The cut breaks 10.7 Zr–Ni (2.64 to 2.65 Å), 5.4 Ni–In (2.68 Å), 5.4 Ni–Sb (2.61 Å), 5.4 Zr–In (3.01 Å) and 5.4 Zr–Sb (3.11 Å) bonds per nm², for the two new faces together.", "Another cut of this face gives 1.92 J/m²."]}, "run_times": {"this_property": ["The learned potential PET-OMat, first guess at the structure, which DFT may not use (12 atoms): 9 s on 4 vCPUs (AMD EPYC).", "The learned potential PET-OMat, screening and relaxations of candidate slabs, 3 runs (at most 128 atoms): from 31 s (1 face) to 3.5 min (12 faces) on 16 vCPUs (AMD EPYC), summing to 4.8 min.", "r²SCAN single point, 21 runs: from 17 s (24 atoms, 20 k-points, cell with vacuum) to 4.2 min (60 atoms, 56 k-points, cell with vacuum) on 16 vCPUs, summing to 35 min.", "r²SCAN single point, 7 runs: from 49 s (24 atoms, 9 k-points, cell with vacuum) to 2.9 min (24 atoms, 105 k-points) on 4 vCPUs (Intel Xeon), summing to 9.9 min.", "r²SCAN relaxation in a fixed cell, 13 runs (cell with vacuum): from 17 s (24 atoms, 16 k-points, 5 steps) to 3.2 min (60 atoms, 25 k-points, 4 steps) on 16 vCPUs, summing to 20 min.", "r²SCAN single point with band energies, 3 runs (cell with vacuum): from 2.7 min (36 atoms, 20 k-points, bands at 20 k-points) to 12 min (60 atoms, 56 k-points, bands at 16 k-points) on 16 vCPUs (Intel Xeon), summing to 20 min.", "r²SCAN single point with band energies (12 atoms, 75 k-points, bands at 1 k-point): 19 s on 4 vCPUs (Intel Xeon).", "HSE06 single point with band energies (12 atoms, 75 k-points, bands at 2 k-points): 80 s on 16 vCPUs (Intel Xeon).", "HSE06 single point, 5 runs (cell with vacuum): from 2.3 min (24 atoms, 9 k-points) to 8.1 min (48 atoms, 6 k-points) on 16 vCPUs (Intel Xeon), summing to 25 min.", "Together these used 29 vCPU-hours.", "These runs were for 5 cuts of its faces together."]}}